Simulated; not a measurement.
{"formula": "MgBe2Te3", "space_group": "Cc", "property": "point defect", "of": {"defect": "Te vacancy", "site": ["Te", "4a", 0.3602, 0.233, 0.6262]}, "method": {"name": "DD-RSH-CAM supercell at one k-point, with the atoms held where r²SCAN+rVV10 left them after a search in PBEsol, and corrected for its size", "program": "VASP 6.6.1, with our DFT code for the band gap and the permittivities, and pydefect 0.10.1 for the correction", "known_error": "Seven anion vacancies' levels were 0.2 eV from measured ones on average."}, "notes": ["Charges from +2 to −4 were calculated, in a supercell of 48 atoms whose images lie 11.0 Å apart. There, at one mean-value k-point, away from Γ, VASP relaxed 25 defect structures with PBEsol, and then, with r²SCAN+rVV10, the best at each charge that the defect held. A relaxation stops, often at its first step in the second functional, once it is predicted to gain under 4 meV more in the first or 8 meV in the second, and that gain is counted. One that runs out of steps may have up to 50 meV left. The size correction (after Kumagai and Oba) uses a static permittivity of 8.2 to 8.3 by axis. Of three sites it is on the one that is lowest at a charge of +2, by 0.08 and 0.10 eV in PBEsol. Its other charges were started only there, and on another site its levels may differ.", "VASP then ran DD-RSH-CAM on six of the defect's structures and on the perfect cell, with the atoms held. Those are the states that were stable in r²SCAN or might become so, and the hybrid hasn't tested any other charge. The valence-band top is the perfect cell's highest level, moved by r²SCAN's step from its k-point to the true top, and the gap of 3.1 eV is DD-RSH-CAM's by our DFT code. These values leave out spin–orbit coupling, which narrows the ground state's gap by 0.26 eV. DD-RSH-CAM's share of exact exchange falls from 100% at short range to 16% at long range, which is the inverse of the crystal's electronic permittivity, and is half way between at 0.4 Å.", "Only the nearest neighbours are listed, so longer bonds may be left out.", "The remaining notes are on the crystal's structure and ground state.", "The gap in r²SCAN+rVV10 is typically 20 to 30% too narrow, by our tests.", "With spin–orbit coupling a gap in r²SCAN+rVV10 is usually too narrow, so it needn't be nearer the real one than the gap without."], "caution": "Some of these results are doubtful; see the notes after them.", "structure": {"cell": {"a": 7.219, "b": 12.614, "c": 7.152, "beta": 108.58}, "sites": [["Mg", "4a", 0, 0.0862, 0], ["Be", "4a", 0.0011, 0.4165, 0.9937], ["Be", "4a", 0.497, 0.2427, 0.9929], ["Te", "4a", 0.3554, 0.3986, 0.0976], ["Te", "4a", 0.3602, 0.233, 0.6262], ["Te", "4a", 0.4034, 0.08, 0.1295]], "relaxed_in": "r²SCAN+rVV10", "starting_structure": "a calculated one from the Alexandria database"}, "values": {"host_band_gap_eV": 3.09, "stable_charges": [2, 0, -1, -2], "further_charges_may_be_stable": true, "transition_levels": [{"charges": "+2/0", "above_valence_band_eV": 1.61, "below_conduction_band_eV": 1.49}, {"charges": "0/-1", "above_valence_band_eV": 2.64, "below_conduction_band_eV": 0.45}, {"charges": "-1/-2", "above_valence_band_eV": 2.65, "below_conduction_band_eV": 0.44}]}, "ground_state": {"method": "r²SCAN+rVV10", "program": "our DFT code", "energy_above_hull_meV_per_atom": 45, "magnetic_order": "none"}, "notes_on_the_results": {"notes": ["As the Fermi level rises through the gap, the defect's charge seems to go from +2 to 0, then −1, then −2. (+2/0) lies 1.61 eV above the valence-band top and 1.49 eV below the conduction-band bottom. It takes more than one electron at once, but there the charge +1 lies 0.01 eV higher, so near that a negative U isn't shown. (0/−1) lies 2.64 eV above the valence-band top and 0.45 eV below the conduction-band bottom. (−1/−2) lies 2.65 eV above the valence-band top and 0.44 eV below the conduction-band bottom.", "Counting from the valence-band top, the study from r²SCAN+rVV10's energies, in HSE06's gap of 2.8 eV, has (+2/+1) at 1.22 eV; (+1/0) at 1.35 eV; (0/−1) at 2.38 eV; (−1/−2) at 2.44 eV. That puts (+2/+1) 1.54 eV, (+1/0) 1.41 eV, (0/−1) 0.38 eV and (−1/−2) 0.32 eV below HSE06's conduction-band bottom.", "At a charge of +2, its 3 nearest Be (at first 2.47 to 2.51 Å away) move about 0.65 Å outwards, and its nearest Mg (at first 2.76 Å away) moves about 0.4 Å outwards. At a charge of 0, one Mg atom nearby moves 1.1 Å towards the site, and then has 2 Be at 2.92 to 3.54 Å and 3 Te at 3.00 to 3.21 Å. At a charge of −1, with one unpaired electron and 61% of the atoms' spin on two Be, one Mg atom nearby moves 1.8 Å towards the site, and then has 2 Be at 2.72 to 2.78 Å and 1 Te at 3.26 Å. At a charge of −2, one Mg atom nearby moves 1.6 Å towards the site, and then has 3 Be at 2.66 to 3.08 Å and 1 Te at 3.12 Å.", "The study in r²SCAN has these doubts, which the hybrid hasn't tested. A separate search, for the crystal's doping limits, found this defect lower, with a formation energy at the valence-band top of 5.10 eV at a charge of −1 and 7.96 eV at −2, though perhaps on another site. So a stable charge or a level may be missing or wrong here.", "The charge −1 is stable by only 0.01 eV, which is within this method's error, so it may not be stable at all."]}, "run_times": {"this_property": ["Our DFT code, r²SCAN DFPT permittivity and Born charges with their ground state (12 atoms, 60 k-points, further k-points of its own for the field's response): 4 s on one H100 GPU.", "Our DFT code, RPA@r²SCAN dielectric matrix at one q-point with its ground state (12 atoms, 3 k-points, 1,287 empty bands, 150 eV screening cutoff): 50 s on 16 vCPUs (AMD EPYC).", "Our DFT code, DD-RSH-CAM single point (12 atoms, 36 k-points): 71 s on 16 vCPUs (AMD EPYC).", "Our DFT code, DD-RSH-CAM's screened stand-in single point with band energies (12 atoms, 36 k-points, bands at 1 k-point): 2.0 min on 16 vCPUs (Intel Xeon).", "Our DFT code, r²SCAN single point, 2 runs (12 atoms): 15 s (36 k-points) and 30 s (135 k-points) on 4 vCPUs (AMD EPYC).", "Our DFT code, r²SCAN single point with band energies (12 atoms, 36 k-points, bands at 79 k-points): 15 s on 16 vCPUs (AMD EPYC).", "Our DFT code, r²SCAN single point with band energies, 2 runs (12 atoms, 36 k-points): 17 s (bands at 8 k-points) and 21 s (bands at 20 k-points) on 4 vCPUs (AMD EPYC).", "Our DFT code, HSE06 single point with band energies (12 atoms, 36 k-points, bands at 1 k-point): 4.2 min on 16 vCPUs (Intel Xeon).", "Our DFT code, r²SCAN single point with band energies (12 atoms, 4×4×4 k-mesh, bands at 4 k-points): 16 s on 4 vCPUs (Intel Xeon 6975P-C).", "Our DFT code, r²SCAN DFPT Γ-point phonons, permittivity and Born charges with their ground state (12 atoms, 60 k-points, further k-points of its own for the field's response): 6.7 min on 4 vCPUs (Intel Xeon Platinum 8488C).", "pydefect, finite-size charge corrections, 32 runs: 1 to 3 s each on 4 vCPUs (AMD EPYC), summing to 65 s.", "Its runs, timed or not, include those on the perfect crystal, and the semilocal search for the defect's structures."]}}